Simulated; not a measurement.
{"formula": "LuNi2B2C", "space_group": "I4/mmm", "property": "relaxed structure and ground state", "method": {"name": "r²SCAN", "program": "dft", "in_general": "The crystal is relaxed with density functional theory in a plane-wave PAW code, using r²SCAN, a meta-GGA functional, with spin. DFT starts from a learned potential's guess (PET-MAD or PET-OMat) where that lies near the starting structure, and from the starting structure too where the guess goes far. A few collinear magnetic orders are tried wherever a moment survives, and the relaxation keeps the starting symmetry unless such an order lowers it. All this is at 0 K, for perfectly ordered crystals, without zero-point energy, spin–orbit coupling, a Hubbard U or long-range dispersion forces."}, "structure": {"cell": {"a": 3.439, "c": 10.551}, "sites": [["Lu", "2a", 0, 0, 0], ["Ni", "4d", 0, 0.5, 0.25], ["B", "4e", 0, 0, 0.359], ["C", "2b", 0, 0, 0.5]], "relaxed_in": "r²SCAN", "starting_structure": "a calculated one from the Materials Project", "before_relaxation": {"space_group": "I4/mmm", "cell": {"a": 3.466, "c": 10.546}, "sites": [["Lu", "2a", 0, 0, 0], ["Ni", "4d", 0, 0.5, 0.25], ["B", "4e", 0, 0, 0.359], ["C", "2b", 0, 0, 0.5]]}}, "values": {"volume_Å3_per_atom": 10.4, "density_g_per_cm3": 8.67, "formation_energy_eV_per_atom": -0.552, "cohesive_energy_eV_per_atom": 6.16, "band_gap_eV": 0.0, "magnetic_order": "none"}, "notes_on_the_results": {"notes": ["Relaxed LuNi₂B₂C: space group I4/mmm, 6 atoms in the primitive cell, 10.40 Å³ per atom, 8.67 g/cm³", "Neighbours: Lu has 4 C at 2.43 Å, 8 B at 2.85 Å, 8 Ni at 3.15 Å and 4 Lu at 3.44 Å. Ni has 4 B at 2.07 Å, 4 Ni at 2.43 Å and 4 Lu at 3.15 Å [NiB₄ tetrahedron]. B has 1 C at 1.49 Å, 4 Ni at 2.07 Å and 4 Lu at 2.85 Å. C has 2 B at 1.49 Å (180° apart) and 4 Lu at 2.43 Å.", "Formation energy: −0.552 eV per atom, from hcp Lu (space group P6_3/mmc, ferromagnetic in r²SCAN, unlike the real metal; the moments lower it by about 25 meV per atom), ferromagnetic fcc Ni (space group Fm-3m), α-rhombohedral B (space group R-3m) and graphite (space group P6_3/mmc).", "Magnetism: no moments. No lower state came from starting with parallel or opposed spins.", "Band gap (r²SCAN): none, so it is a metal. The density of states at the Fermi level, averaged over about 0.1 eV, is 0.54 per eV per atom."]}, "run_times": {"this_calculation": ["r²SCAN single point, 11 runs: from 7 s (6 atoms, 512 k-points, light settings) to 58 s (6 atoms, 512 k-points, spin-polarised, light settings) on 4 vCPUs, summing to 5.5 min.", "r²SCAN relaxation (6 atoms, 800 k-points, 5 steps): 32 s on 4 vCPUs (AMD EPYC).", "r²SCAN relaxation (6 atoms, 1,600 k-points, 5 steps): 10 s on 16 vCPUs (AMD EPYC).", "r²SCAN single point with band energies (6 atoms, 800 k-points, bands at 278 k-points): 12 s on 4 vCPUs (AMD EPYC).", "Together these used 28 vCPU-minutes."]}}